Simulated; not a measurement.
{"formula": "La2Rh3IrAs4", "space_group": "P-4m2", "property": "electric field gradients and quadrupole couplings", "method": {"name": "r²SCAN", "program": "dft", "known_error": "These runs use the DFT code's usual PAW data, as the ground state did."}, "notes": ["The gradients are for atoms at rest. Vzz is the tensor's principal value of largest size. A coupling is the size of eQVzz/h, for the isotope's tabulated quadrupole moment Q (Stone, IAEA, INDC(NDS)-0833, 2021). A site's number counts its element's sites in the structure's order.", "Spin–orbit coupling is left out, which can move the gradients at and beside Ir. In our tests it moved some heavy elements' by next to nothing, and Bi's in Bi₂Se₃ by over half.", "The gradients are those of the magnetic state, whose order, uneven filling of the orbitals or slight distortion can give a site a gradient or an asymmetry that the structure's symmetry forbids. Where it makes a site's atoms differ, the largest is given. An NQR line leaves out the hyperfine field of that order, which would split it."], "caution": "The crystal's structure or ground state is in some doubt; see the notes after the results.", "structure": {"cell": {"a": 4.33, "c": 9.918}, "sites": [["La", "2g", 0, 0.5, 0.2554], ["Rh", "1a", 0, 0, 0], ["Rh", "2g", 0, 0.5, 0.6163], ["Ir", "1b", 0.5, 0.5, 0], ["As", "1c", 0.5, 0.5, 0.5], ["As", "1d", 0, 0, 0.5], ["As", "2g", 0, 0.5, 0.8646]], "relaxed_in": "r²SCAN", "starting_structure": "a calculated one from the Alexandria database"}, "values": {"sites": {"La": {"Vzz_1e21_V_per_m2": 1.04, "asymmetry": 0.05, "isotope": "139La", "quadrupole_coupling_size_MHz": 5.18, "highest_NQR_line_MHz": 1.11}, "Rh1": {"Vzz_1e21_V_per_m2": -3.89, "asymmetry": 0.0}, "Rh2": {"Vzz_1e21_V_per_m2": -2.59, "asymmetry": 0.09}, "Ir": {"Vzz_1e21_V_per_m2": -15.9, "asymmetry": 0.0, "Vzz_axis": "along c", "isotope": "191Ir", "quadrupole_coupling_size_MHz": 314, "highest_NQR_line_MHz": 157}, "As1": {"Vzz_1e21_V_per_m2": -9.18, "asymmetry": 0.0, "isotope": "75As", "quadrupole_coupling_size_MHz": 69.1, "highest_NQR_line_MHz": 34.5}, "As2": {"Vzz_1e21_V_per_m2": -8.7, "asymmetry": 0.0, "isotope": "75As", "quadrupole_coupling_size_MHz": 65.4, "highest_NQR_line_MHz": 32.7}, "As3": {"Vzz_1e21_V_per_m2": -2.45, "asymmetry": 0.32, "isotope": "75As", "quadrupole_coupling_size_MHz": 18.4, "highest_NQR_line_MHz": 9.36}}}, "ground_state": {"method": "r²SCAN", "program": "dft", "energy_above_hull_meV_per_atom": 18, "magnetic_order": "ferromagnetic", "kind_of_order_is_decided_in_this_method": false}, "notes_on_the_results": {"notes": ["By Löwdin's projections in the DFT code, Ir's d orbitals hold 8.08 electrons, and dxy + dx²−y² − (dxz + dyz)/2 − dz² is −0.16, with z along the axis of Vzz. These counts move charge from anions to cations, so they compare only between sites with like neighbours, and to about 0.03 electron. A positive imbalance makes Vzz more positive, but uneven p orbitals, which aren't counted, often outweigh it.", "The gradient at Ir is less sure than the known error says.", "At La, Rh1, Rh2, As1, As2 and As3, a coarser mesh of k-points may change the gradient by up to a quarter, or by 0.04 × 10²¹ V/m² where it is small.", "The remaining notes are on the crystal's structure and ground state.", "The magnetic order is undecided, since the lowest states are too close to rank with confidence. DFT often gives a metal weak moments that the real one lacks, so this one's may not be real."]}, "run_times": {"this_property": ["r²SCAN single point with electric field gradients (10 atoms, 2,250 k-points, spin-polarised): 2.1 min on 16 vCPUs (Intel Xeon).", "r²SCAN single point with electric field gradients on a coarser k-mesh as a check (10 atoms, 1,024 k-points, spin-polarised): 7.1 min on 4 vCPUs (Intel Xeon).", "r²SCAN single point (10 atoms, 512 k-points, spin-polarised): 46 s on 16 vCPUs (AMD EPYC).", "Together these used 74 vCPU-minutes."]}}